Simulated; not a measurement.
{"formula": "Rb3PuF6", "space_group": "P2_1/c", "property": "band gap", "method": {"name": "HSE06, without phonons or spin–orbit coupling", "program": "dft", "known_error": "We have no test on such magnets, and in our tests on four magnetic dioxides of actinides HSE06 missed the measured gap by 0.3 eV on average."}, "notes": ["Spin–orbit coupling, which is left out, splits a partly filled f shell, and may change this gap markedly.", "The remaining notes are on the crystal's structure and ground state.", "A partly filled 5f shell has several states in r²SCAN, and a calculation can end in one that is up to 0.1 eV per atom above the lowest, with another gap and another ranking of the magnetic orders.", "r²SCAN puts the filled 5f levels of plutonium too high and the empty ones too low, so the real gap may be much wider than r²SCAN's, as it was by 1.5 to 2 eV in our tests of three dioxides.", "r²SCAN can choose the wrong magnetic order, or give one to a crystal that really has none."], "caution": "The crystal's structure or ground state is in some doubt; see the notes after the results.", "structure": {"cell": {"a": 6.669, "b": 6.916, "c": 11.539, "beta": 124.72}, "sites": [["Rb", "2a", 0, 0, 0], ["Rb", "4e", 0.226, 0.0526, 0.7479], ["Pu", "2d", 0.5, 0, 0.5], ["F", "4e", 0.1732, 0.1854, 0.4406], ["F", "4e", 0.2489, 0.7369, 0.4255], ["F", "4e", 0.3998, 0.0652, 0.2757]], "relaxed_in": "r²SCAN", "starting_structure": "a calculated one from the Alexandria database"}, "values": {"band_gap_eV": 3.49, "gap_type": "direct", "valence_top_at": "Γ", "conduction_bottom_at": "Γ", "least_direct_gap_eV": 3.49, "band_gap_with_spin_orbit_eV": null}, "ground_state": {"method": "r²SCAN", "program": "dft", "energy_above_hull_meV_per_atom": 30, "band_gap_eV": 1.4, "band_gap_with_spin_orbit_eV": 1.23, "magnetic_order": "ferromagnetic", "kind_of_order_is_decided_in_this_method": false}, "notes_on_the_results": {"notes": ["Both edges belong to the majority spin.", "HSE06 with spin–orbit coupling isn't set up here for magnets. The change that the coupling makes in r²SCAN would leave a gap of 3.32 eV, but what it does to this partly filled shell there needn't hold in HSE06.", "The remaining notes are on the crystal's structure and ground state.", "The ground state's moments on plutonium are the spins alone, without the orbital moments that spin–orbit coupling brings. The real moments on plutonium, and their order, may be quite different, or they may vanish.", "The magnetic order is undecided, since the lowest states are too close to rank with confidence.", "A run with spin–orbit coupling can settle in several states, so it was started both afresh and from the saved density of a run without the coupling. The start from the density gives the values with the coupling, since it ended 23 meV per Pu atom below the fresh start, which had a gap of 1.11 eV. These starts can't rule out a still lower state. Each run that read the density was on the DFT code, and its time includes a repeat of the run that saved it."]}, "run_times": {"this_property": ["HSE06 single point with band energies, 2 runs (20 atoms, 18 k-points, bands at 8 k-points, spin-polarised): 6.8 to 11 min each on 16 vCPUs.", "PBEsol+U single point, 2 runs (20 atoms, 8 k-points, spin-polarised): 13 to 87 s each on 4 vCPUs (AMD EPYC).", "PBEsol+U search for the lowest filling of the orbitals (20 atoms, 8 k-points, spin-polarised, light settings): 2.7 min on 4 vCPUs (AMD EPYC).", "Together these used 5.0 vCPU-hours."]}}